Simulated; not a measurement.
{"formula": "Cd2Ge2AsP3", "space_group": "C2", "property": "orbital make-up of the electronic states", "method": {"name": "r²SCAN, with Löwdin's projections of the states", "program": "our DFT code", "known_error": "In our tests on 61 crystals, our DFT code and VASP agreed within 0.05 eV on a centre and 1 point on a share nine times in ten, but another choice of orbitals often changes a share by 10 to 60% of itself, and typically moves a centre by 0.1 eV, or by 0.3 for an early metal's d and 0.7 for a metal's p."}, "notes": ["Our DFT code projects the states on free atoms' orbitals, made orthogonal by Löwdin's method, and our own script averages over energy, so counts and shares are approximate.", "A shell's centre is the mean energy of the middle 80% of its filled states, over all its element's atoms, and its marks are the means around their 10% and 90% points. Its count includes its share of the bonds, so a formally empty shell has one too.", "In our tests against measurement (in arXiv:1505.05245 and arXiv:2007.11150), r²SCAN put the d states of Zn and Cd 1.6 to 3.2 eV too high.", "Energies are from the valence-band top, and states are counted down to −17 eV. A shell may have gaps between its marks, so its centre is a mean and needn't be a level. Weight in a distant band can pull a mark far out, and the centre too.", "The shares of the highest filled and the lowest empty state are means over any states that are degenerate with them. Those within 0.3 eV can differ, since a flatter band nearby can outweigh that state."], "caution": "Some of these results are doubtful; see the notes after them.", "structure": {"cell": {"a": 12.36, "b": 5.795, "c": 5.834, "beta": 117.7}, "sites": [["Cd", "4c", 0.1293, 0, 0.871], ["Ge", "4c", 0.1265, 0.4873, 0.3812], ["As", "2a", 0, 0.7148, 0], ["P", "2b", 0, 0.2734, 0.5], ["P", "4c", 0.2496, 0.2396, 0.2847]], "relaxed_in": "r²SCAN", "starting_structure": "a calculated one from the Open Quantum Materials Database"}, "values": {"filled_shells": {"Cd 4d": {"electrons_per_atom": 10.0, "centre_eV": -8.51, "lower_mark_eV": -8.9, "upper_mark_eV": -8.0}, "Ge 4s": {"electrons_per_atom": 1.3, "centre_eV": -9.88, "lower_mark_eV": -12.9, "upper_mark_eV": -5.7}, "Ge 4p": {"electrons_per_atom": 2.4, "centre_eV": null, "lower_mark_eV": null, "upper_mark_eV": -2.1}, "As 4s": {"electrons_per_atom": 1.7, "centre_eV": -10.73, "lower_mark_eV": -12.8, "upper_mark_eV": -5.0}, "As 4p": {"electrons_per_atom": 3.9, "centre_eV": -2.6, "lower_mark_eV": -6.6, "upper_mark_eV": -0.7}, "P 3p": {"electrons_per_atom": 4.0, "centre_eV": -2.93, "lower_mark_eV": -7.0, "upper_mark_eV": -0.8}}, "shares_within_0.3_eV_of_the_valence_band_top_percent": {"P 3p": 65, "As 4p": 24, "Cd 4d": 3, "Ge 4p": 3, "the rest": 5}, "shares_within_0.3_eV_of_the_conduction_band_bottom_percent": {"Ge 4s": 23, "P 3p": 15, "As 4p": 6, "As 4s": 6, "Ge 4p": 1, "the rest": 48}, "shares_of_the_highest_filled_state_percent": {"P 3p": 68, "As 4p": 23, "Cd 4d": 3, "Ge 4p": 2, "the rest": 4}, "shares_of_the_lowest_empty_state_percent": {"Ge 4s": 25, "As 4s": 7, "P 3p": 7, "As 4p": 4, "the rest": 56}}, "ground_state": {"method": "r²SCAN", "program": "our DFT code", "energy_above_hull_meV_per_atom": 3, "magnetic_order": "none"}, "notes_on_the_results": {"notes": ["Part of Ge 4p lies far down, among the s bands, which pull its lower mark down to −11.2 eV, and can pull its centre too, which comes out at −5.23 eV, so neither is given as a value.", "At the conduction-band bottom the band is so light that few k-points lie near it, so the shares within 0.3 eV of it may be off by 10 points.", "The rest of the states lies in shells that aren't named, such as most elements' outer s, or in no orbital, as between the atoms. At the conduction-band bottom it is so large that the named shells are a poor description. Most metals' empty p shells aren't projected on, so their neighbours' counts and shares take in part of that weight.", "The remaining notes are on the crystal's structure and ground state.", "At its size, the gap in r²SCAN is typically 20 to 40% too narrow, by our tests, and can be under half the real one."]}, "run_times": {"this_property": ["Our DFT code, r²SCAN single point with density of states (8 atoms, 6×6×6 k-mesh, 11×11×11 k-mesh for the density of states): 52 s on 16 vCPUs (AMD EPYC)."]}}